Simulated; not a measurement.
{"formula": "Nd2Zr2O7", "space_group": "Fd-3m", "property": "the optical frequencies, with the atoms that move in each", "method": {"name": "lattice dynamics at Γ, starting from the crystal as relaxed in HSEsol", "program": "our DFT code", "run_in": "HSEsol", "as_run": ["Our DFT code calculated the vibrations at Γ by perturbation theory in HSEsol, for the relaxed crystal. The force constants come from a coarser k-mesh than usual, and are corrected by the change that r²SCAN shows between the two."], "in_general": "The harmonic frequencies at the zone centre of the primitive cell are calculated in the ground state's own method and magnetic order, for a metal or an insulator. They leave out the longitudinal shift, anharmonicity and the rest of the zone, so they can't show that a crystal is stable. Against 15 or more crystals' measurements, r²SCAN's and HSE06's highest frequency was typically 2 or 3% off, more if soft. Our DFT code gives the force constants, or VASP the forces on displaced atoms, from which our own scripts take them. The scripts impose the crystal's symmetry and the acoustic sum rule, and find the modes.", "caveats": ["Our PAW files hold the 4f electrons of Nd in the core, as those of a trivalent ion, so its 4f moments and levels are left out unless a method treats that shell by name."]}, "notes": ["Our DFT code calculated the vibrations at Γ by perturbation theory in HSEsol, for the relaxed crystal. The force constants come from a coarser k-mesh than usual, and are corrected by the change that r²SCAN shows between the two."], "values": {"lowest_optical_vibration_at_Γ_in_cm⁻¹": 50, "highest_vibration_at_Γ_without_the_longitudinal_shift_in_cm⁻¹": 774}, "structure": {"origin_choice": 2, "cell": {"a": 10.607}, "sites": [["Nd", "16c", 0, 0, 0], ["Zr", "16d", 0.5, 0.5, 0.5], ["O", "8a", 0.125, 0.125, 0.125], ["O", "48f", 0.4153, 0.125, 0.125]], "relaxed_in": "HSEsol", "starting_structure": "a measured one from the Crystallography Open Database"}, "notes_on_the_results": {"notes": ["Optical vibrations at Γ in cm⁻¹, each with the element that has the largest share of its kinetic energy: 50 (×3, 99% Nd), 90 (×2, 89% Nd), 98 (×3, 45% Zr), 128 (×3, 81% Nd), 137 (×2, 65% O), 139 (×3, 94% Zr), 199 (×3, 50% Zr), 226 (×3, 94% O), 246 (76% Nd), 258 (×3, 100% O), 296 (×3, 96% O), 302 (88% Zr), 317 (×3, 100% O), 336 (×2, 100% O), 342 (×3, 50% Zr), 374 (84% O), 399 (×2, 60% Zr), 401 (×3, 90% O), 422 (×3, 100% O), 506 (100% O), 514 (×3, 90% O), 548 (×3, 100% O), 576 (×3, 100% O), 580 (×3, 98% O), 774 (×3, 100% O). In a polar crystal these are the transverse frequencies.", "Each element's frequency in cm⁻¹, if one of its atoms moved in every primitive cell, all in step, with the other atoms held, as a root mean square over sites and directions: Nd 144, Zr 246 and O 442. The root mean square of all the frequencies at Γ, with the three acoustic ones as zero, is 373 cm⁻¹."]}, "run_times": {"this_calculation": ["Our DFT code, HSEsol DFPT Γ-point phonons with their ground state (22 atoms, 16 k-points): 14 min on 16 vCPUs (Intel Xeon).", "Our DFT code, r²SCAN DFPT Γ-point phonons with their ground state, 2 runs (22 atoms): 48 s (16 k-points) and 1.8 min (3×3×3 k-mesh) on 16 vCPUs.", "Together these used 4.3 vCPU-hours."]}}